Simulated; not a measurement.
{"formula": "Ti2CrNi", "space_group": "P4/mmm", "property": "optical response and colour of a metal", "method": {"name": "r²SCAN", "program": "dft", "known_error": "In our tests on 21 metals, its reflectance near 633 nm missed the measured one by 4 percentage points in the median, but by 19 to 28 in copper, TiN and AuAl₂, and in an earlier test by 38 in VN."}, "notes": ["The spectrum is that of independent particles, without local fields or spin–orbit coupling. The free electrons' damping isn't calculated, but taken as 0.1 eV. The transitions between bands are smeared by 0.1 eV, and their lifetimes, which would smooth peaks and dips, are left out.", "A reflectance is a flat surface's at normal incidence, and the colour is that of its mirror reflection in daylight. They and ε are means over polarisations. The film is free-standing and has that mean ε, and the sunlight is AM1.5G. The sphere is far smaller than the wavelength, and a value for a range is a mean over photon energy. The dip is the lowest clear local minimum from 390 to 750 nm, and its place is only rough.", "These are the figures of the magnetic order that is given, and can change much with that order. The plasma energy and colour can be far off if the moments are false.", "The lowest plasmon is taken as the first energy at which ε₁ rises through zero with an ε₂ under 2, or under 5 if that zero is sharp. The strongest peak of energy loss can lie far higher. Over 8 eV ε₁ often grazes zero, so the plasmon can be many eV wide, and another zero could have counted. Its energy hasn't been tested against measurement.", "The remaining notes are on the crystal's structure and ground state.", "r²SCAN puts the magnetic metals Cr, Fe and Co too low in energy beside many of their compounds, so one that has been made can seem unstable, most of all where that element is among its competing phases.", "r²SCAN can give a metal moments that are too large, or that the real one lacks, and can choose the wrong order."], "values": {"unscreened_plasma_energy_of_free_electrons_eV": 4.45, "least_unscreened_plasma_energy_over_polarisations_eV": 3.89, "polarisation_of_plasmon_and_onset": "across c", "lowest_plasmon_eV": 15.46, "interband_onset_eV": null, "reflectance_percent": {"450 nm": 52, "550 nm": 48, "633 nm": 50, "650 nm": 51}, "permittivity_at_633_nm": {"ε1": 3.5, "ε2": 19}, "dip_in_reflectance": {"wavelength_nm": 580, "reflectance_percent": 48}, "interband_ε2": {"0.5 eV": 51, "0.75 eV": 39, "1 eV": 34, "1.25 eV": 30, "1.5 eV": 24, "2 eV": 18, "3 eV": 24, "5 eV": 9.7}, "colour_CIELAB": {"L*": 75, "a*": 2, "b*": -4, "C*": 4}, "sunlight_absorbed_by_an_opaque_piece_percent": 43, "daylight_through_a_10_nm_film_percent": 23, "width_of_hyperbolic_range_eV": 0.0, "absorption_of_a_small_sphere_in_water_um2_per_um3": {"400 to 700 nm": 10, "700 to 1350 nm": 5.2}, "mean_interband_ε2_from_800_to_2500_nm": 34}, "structure": {"cell": {"a": 3.024, "c": 6}, "sites": [["Ti", "2g", 0, 0, 0.2491], ["Cr", "1c", 0.5, 0.5, 0], ["Ni", "1d", 0.5, 0.5, 0.5]], "relaxed_in": "r²SCAN", "starting_structure": "a calculated one from the Alexandria database"}, "ground_state": {"method": "r²SCAN", "program": "dft", "energy_above_hull_meV_per_atom": 36, "magnetic_order": "ferromagnetic"}, "notes_on_the_results": {"notes": ["The free electrons' plasma energy is 4.45 eV (4.7 across c and 3.9 along c). The plasmon is given for light polarised across c, where the crystal conducts best. That polarisation's ε₁ first rises through zero at 1.57 eV, but with an ε₂ of 24 that is too damped to count as a plasmon. The lowest zero that is sharp, or has little loss, is the plasmon at 15.46 eV.", "Up to 8 eV, the mean ε₂ of the transitions between bands has a local peak of 24 at 2.9 eV. For light polarised across c, the ε₂ of the transitions between bands is already over 1 at 0.3 eV, the lowest energy that is looked at, so no onset is given. A clear window, in which it stays under 1 just above the plasmon, is looked for only where the plasmon lies under 5 eV.", "The absorption of a small sphere of it in water has no strong, clear peak between 0.5 and 5 eV, but rises to 42 μm² per μm³ by 5 eV. The sphere's plasmon needs ε₁ near −3.5 and a small ε₂.", "From 0.70 eV to 1.03 eV, ε₁ is negative for one polarisation and positive for another, and that is the widest of several such stretches. But to count as hyperbolic it has to be larger in size than ε₂ in both, and no such range is 0.05 eV wide. Within that stretch it comes nearest at 0.79 eV, where ε is −18 + 39i across c and 2.6 + 48i along c."]}, "run_times": {"this_property": ["r²SCAN single point with independent-particle optics (4 atoms, 3,872 k-points, 968-point k-mesh for the optics, 68 bands, k·p interpolation between the k-points, spin-polarised): 91 s on 4 vCPUs (AMD EPYC)."]}}